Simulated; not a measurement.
{"formula": "Hf2NbAu", "space_group": "P4/mmm", "property": "plasma frequency and Fermi velocity", "method": {"name": "r²SCAN", "program": "The DFT code and BoltzTraP2 26.3.1", "known_error": "In our tests on 28 metals, its plasma frequencies missed the measured ones by 13% in the median and were mostly too high, most of all in the magnets Fe and FeSn, at 1.7 and 2.6 times the measured."}, "notes": ["BoltzTraP2 interpolated the bands from 600 irreducible k-points. The sums over the Fermi surface are at 300 K, without spin–orbit coupling. The plasma frequency is Drude's, unscreened. All electrons are taken to have one mean free path λ, which isn't calculated. Correlations that make electrons heavier are left out."], "structure": {"cell": {"a": 3.41, "c": 6.703}, "sites": [["Hf", "2g", 0, 0, 0.2444], ["Nb", "1c", 0.5, 0.5, 0], ["Au", "1d", 0.5, 0.5, 0.5]], "relaxed_in": "r²SCAN", "starting_structure": "a calculated one from the Alexandria database"}, "values": {"plasma_frequency_eV": 5.36, "rms_fermi_velocity_1e5_m_per_s": 4.94, "resistivity_times_mean_free_path_1e-16_ohm_m2": 8.74, "lowest_plasma_frequency_eV": 4.5, "highest_plasma_frequency_eV": 5.75, "resistivity_times_mean_free_path_along_best_axis_1e-16_ohm_m2": 7.69, "resistivity_times_mean_free_path_along_worst_axis_1e-16_ohm_m2": 12.0}, "ground_state": {"method": "r²SCAN", "program": "dft", "energy_above_hull_meV_per_atom": 58, "magnetic_order": "none"}, "notes_on_the_results": {"notes": ["The plasma frequency is 5.75 eV in the ab plane and 4.50 along c, with a root mean square of 5.36. On their own k-mesh, these sums have 0.88 states per eV and atom at the Fermi level.", "The resistivity times λ is 7.69 × 10⁻¹⁶ Ω m² in the ab plane and 12.0 along c, with a harmonic mean of 8.74."]}, "run_times": {"this_property": ["r²SCAN single point with band energies, 5 runs (4 atoms, 512 k-points): from 10 s (bands at 105 k-points) to 20 s (bands at 320 k-points) on 4 vCPUs (AMD EPYC), summing to 81 s.", "BoltzTraP2, band interpolation and Boltzmann transport, 3 runs (4 atoms, 5 bands): from 5 s (105 irreducible k-points) to 7 s (600 irreducible k-points) on 4 vCPUs (Intel Xeon), summing to 17 s.", "Together these used 6.5 vCPU-minutes."]}}